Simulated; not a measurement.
{"film": "NiSi2", "face": "NiSi₂(111)", "precursor": "Ni(PF3)4", "co_reactants": ["Si2H6"], "about": "A calculated cycle of thermal atomic layer deposition (ALD), in growth on one face of the film itself, so it says nothing of nucleation on another material. Its values are calculated, and use a measurement only where they say so. The precursor and the process may never have been tried, and volatility wasn't calculated. * marks an adsorbed species, (g) a gas and (s) a solid. Formulas show which atoms are joined, and no multiple bonds.", "caveat": "In rev-vdW-DF2's tests of this slab with Cl, CO and an adatom, a finer k-mesh than the energies' moved an energy of adsorption by up to 0.02 eV (2.5%), a wider cell (where the site was the same) by 0.009 eV (1.1%), and more held layers by 0.01 eV (1.2%), where the percentages are of those energies' mean size.", "series": ["Thermal ALD on NiSi₂(111) with Si2H6, in which the metal's precursor changes", "Thermal ALD on NiSi₂(111) from Ni(PF3)4, in which the co-reactant changes", "Thermal ALD from Ni(PF3)4 and Si2H6, in which the film or its face changes"], "conditions": "Ni(PF3)4 at 10 Pa for 2 s, then Si2H6 at 100 Pa for 10 s, each followed by 5 s in vacuum.", "method": {"slab": "The slab was cut from the crystal at rev-vdW-DF2's lattice (a = 5.437 Å), and is 10.9 Å thick, with its lowest 50% of atoms held and Si outermost. In rev-vdW-DF2 it had the lowest surface energy of 18 endings of 9 low-index faces that aren't polar, each in its smallest cell, at chemical potentials midway between those of the film's equilibria with its two neighbouring solids.", "dft": "Plane-wave PAW DFT in our DFT code. Each adsorbed fragment and each step was calculated alone on a slab about 11 to 14 Å wide. Learned potentials proposed poses and paths, and rev-vdW-DF2 gave the structures and the adsorbates' harmonic vibrations. r²SCAN+rVV10, optB88-vdW and RPBE are single points on those. optB88-vdW is close kin to rev-vdW-DF2, so their agreement shows little. RPBE has no dispersion, and can leave a molecule unbound on those structures, which acts as a false barrier to its landing, so its kinetics means little for bulky precursors.", "network": "The steps were listed by rule: the loss of each ligand, the scissions of small fragments, chosen transfers of H and of ligands, and the ways to volatile products. A step outside that list may be faster. A metal complex or silane that any of our cycles doses is taken only in the pose in which it lands, even where a step makes it on the face. Some have a form that is lower by 0.2 to about 2 eV, so such a step can be far too slow.", "rates": "Harmonic transition-state theory, on the adsorbates' own modes less a saddle's lowest, with those under 50 cm⁻¹ raised to that, and ideal gases with their full entropy. There's no tunnelling, and equivalent paths count once. Diffusion and a molecule's landing in its adsorbed state are assumed to have no barrier. An atom joins or leaves a solid, with no barrier, as a bare adatom. On a flat face a lone one usually lies well above the solid, so the last ligand may leave more easily at a real step or island. A metal atom can also do so with one of the face's O, as at a kink, and in a further run with one halogen. Either can give etching, which may or may not be real. Where DFT's layers of a compound film's own elements, or of Al or Zn, gather into islands, atoms also pass straight between those and the solids, which can speed etching as well as growth, though a step's values are a lone adatom's. Other atoms first have to leave theirs.", "simulation": "Our own mean-field rate equations, with 15 sites a nm² and nothing fitted to measurements, ran from the clean face for up to 100 cycles. Residues can go on building up for thousands, so even a growth that isn't marked as still changing may later fall, or stop. By-products never return, one with a metal, Si or B but no C or H leaves no faster than its vapour pressure in that functional allows (where it isn't also a reactant, and the calculated solids and 100 Pa of O2 can make it up; RPBE's is often many powers of ten above the others', and can give false etching), and the face keeps its structure. In a cycle, residues stay on top and block the face, and a solid that their chemical potentials favour is only noted. The precursor was also run by itself, on the steps that all its cycles on this face share, and once more with its metal's carbides, nitrides, oxides and phosphides free to grow and one atomic layer of the film within reach. Any carbon of its own can also become graphite, with no barrier, in a third such run, and in no other. In those three its own O, and its N except on a nitride, are crowded as its other fragments are. No other solid has a surface of its own, so the model can miss the growth of an oxide that ends a real window. The cycles ended sooner only where they repeated exactly, or were very slow to integrate. Any others are marked as still changing if their deposit varied by over 5% plus 0.005 atoms a nm² in the last 30, unless they swing. A swing's mean can depend on the time steps. The metal and each calculated compound of the film's two elements can grow, with no barrier to nucleation or to mixing, though a bare metal atom reaches a compound only through its pure solid, and one atomic layer of the earlier film can react in each cycle, or in the whole of a reactant's run by itself. Many windows rest on that depth. Si or B that nothing takes up stays adsorbed, so its dose limits itself by assumption. Bare foreign adatoms that are under 1e-20 a site name no solid, unless the face also holds islands of them, or bare carbon chains.", "crowding": "A fragment's binding weakens as in DFT's layers of it, or of one with the same two or more atoms other than H, and steeply beyond the densest, which a small cell can make too sharp for a large ligand. Any other, and NH3, is raised by the layer's spreading pressure times its van der Waals footprint, and if it's volatile by at most its binding. Any attraction in DFT's layers is left out, unless single atoms gather into islands. A gas with a calculated vapour pressure counts as volatile above 1e-4 Pa, a sharp switch that can itself start or stop the growth. Only this cycle's own layers lend their curves, so another cycle on this face may crowd the same fragment differently. A molecule that may lie on top of the layer takes almost no room, so one that evaporates slowly can pile up past a layer. A metal complex's saddle is raised as its reactants are, and any other by the mean of its two sides. There are no hydrogen bonds between unlike species, so NH3 and H2O are hindered too much. In 5678 of our rev-vdW-DF2 calculations of a fragment or a saddle in a layer of another, made after this rule was chosen, the mean rise was 0.52 eV, and 0.80 eV by this rule, whose mean error was 0.50 eV (77% of the rises' mean size). 40% of those layers were of O, CO, Cl or F, and 75% on pure metals. A full layer can jam, since a step's products need their whole size in it, which can give a false lack of growth. Growth can be very sensitive to those sizes: making one residue 7% smaller cut one cycle's a hundredfold, and giving fragments that differ only in H their own sizes, in place of one, moved some onsets by over 200 K, in several functionals alike. The model also assumes that H crowds only H, that bare metal atoms crowd only each other, that a co-reactant's own O, N, halogen, Si, B, Al or Zn species crowd only each other (but for O beside a halide or oxide precursor), and that all the rest crowd each other. In DFT's layers those groups do crowd each other. The assumption stands in for a real layer's defects and for reactions on top of it, so the groups' amounts can add up to more than a real face holds. One further run has a single group."}, "checks_against_measurements": ["This model missed our pass mark against published processes (70% of each outcome right, and temperatures within 50 K, better than guessing their median and 75% in order). So did an earlier version, whose cases guided its changes. It ran at its own doses, on flat faces, and is fitted to no case, but wasn't built blind to any. Growth counted, self-limited or not, at any temperature that the paper tried, unless one foreign solid stayed favoured. The figures are rev-vdW-DF2's. Its new cases are too few for a pass. Of 6 processes that grew the metal, it grew it in 3, but all of those are just old cases with one more dose. In 6 that grew an oxide or a nitride, it grew no metal, but nothing else either. For 7 precursors, its temperatures of decomposition were a mean 219 K from the published ones (42% of the absolute temperature; +162 K with its sign), or 120 K (23%; +40 K) if their carbon can become graphite, against 85 K for guessing their median. Many of the published ones are only upper bounds, and one is disputed. On the old cases, which are no test of the changes, it grew the metal in 19 of the 24 that did (RPBE in 4, and rev-vdW-DF2 in 2 if every adsorbate crowds every other), and wrongly in 3 of the 11 that didn't. It was off by 78 K (16%; +58 K) in 18 lowest reported temperatures of growth, against 47 K for guessing, and by 267 K (50%; +255 K) in 8 of decomposition, or 126 K (24%; +37 K) with graphite, against 86 K. Temperatures outside 50 to 650 °C count as those ends, and without graphite 9 of the 15 precursors didn't decompose below 650 °C. Most of the processes that grew the metal burn the ligands of Ru, Rh or Ir, and none confirms the model's growth from a chloride, or of a silicide or an aluminide.", "Against the tabulated enthalpies of 26 whole reactions of 12 precursors (halides, carbonyls and RuO₄), for each molecule of precursor, the mean absolute error was 1.57 eV (47% of the mean size) in rev-vdW-DF2, 1.59 (47%) in r²SCAN+rVV10, 1.94 (57%) in optB88-vdW and 1.76 (52%) in RPBE. Every one was too far uphill in every method, so the methods' spread doesn't show this error. VASP repeated three of them in all but RPBE, and was a further 0.05 to 0.36 eV uphill (2% to 13% of the error). In rev-vdW-DF2, 93 differences between them of over 0.3 eV (5.1 on average) were 15% off, and 95% had the right sign. So rev-vdW-DF2 missed our pass mark (0.5 eV and 15%). For 3 that burn two precursors' ligands, the mean absolute error was 5.53 eV (8.9% of the mean size) in rev-vdW-DF2, 4.46 (7.1%) in r²SCAN+rVV10, 5.67 (9.1%) in optB88-vdW and 4.88 (7.8%) in RPBE. So rev-vdW-DF2 missed our pass mark (the same).", "Against 15 barriers of small molecules on Ru, Rh, Ir and NiAl, derived from measurements (three are those of functionals that match molecular beams, one of them RPBE), the mean absolute error was 0.41 eV (46% of the mean size) in rev-vdW-DF2, 0.50 (55%) in r²SCAN+rVV10, 0.35 (39%) in optB88-vdW and 0.16 (18%) in RPBE. On average rev-vdW-DF2 put the 7 from the gas 0.56 eV (77%) too low, the 5 splittings on the surface 0.29 eV (31%) too low and the 3 recombinations 0.28 eV (22%) too high. In rev-vdW-DF2, 29 differences between them of over 0.2 eV (0.87 on average) were 58% off, and 86% had the right sign. So rev-vdW-DF2 missed our pass mark (0.2 eV and 25%, with differences under 50% off and 85% right in sign). RPBE met it. Trends between faces are barely tested. No measured case had a halogen, a precursor or a large ligand, or was on Mo or a silicide.", "Against 9 binding energies of H, O and small molecules on Ru, Rh and Ir, derived from measurements, the mean absolute error was 0.33 eV (29% of the mean size) in rev-vdW-DF2, 0.49 (43%) in r²SCAN+rVV10, 0.33 (29%) in optB88-vdW and 0.29 (25%) in RPBE. In rev-vdW-DF2, all of them were too strong. RPBE's error is mostly that of NH₃ and two alkanes, which it binds too weakly or not at all. In rev-vdW-DF2, 7 differences between them of over 0.2 eV (0.61 on average) were 25% off, and 100% had the right sign. So rev-vdW-DF2 missed our pass mark (0.2 eV and 25%, with differences under 50% off and 85% right in sign). Trends between faces are barely tested. No measured case had a halogen, a precursor or a large ligand, or was on Mo or a compound."], "this_network": {"fragments": 34, "steps": {"with a saddle": 34, "with no saddle on their lowest proposed path": 1, "with an estimated top": 1, "dropped, since a fragment of theirs falls apart by itself": 1}, "layers": 9}, "how_steps_are_given": "Each functional's list is the reaction energy and the barrier (electronic, in eV), and log10 of the rate constant per second at 200, 300 and 400 °C. All are for the bare face, and count from reactants that lie apart, so crowding changes them. A rate is the constant times each reactant's coverage, and a landing's is for one site at its dose's pressure. The bonds and the prefactor are rev-vdW-DF2's, and the prefactor goes with the electronic barrier at 300 °C. The lists of fastest steps rank only scissions, chosen transfers and desorption, and not additions or most other reverse steps, which may be faster.", "cycle": {"simulation": "rev-vdW-DF2's at 400 °C", "outcome": "no growth of NiSi2", "route": "A closed route for one unit of film, which doesn't run at any useful rate. It's pieced together from the commonest steps in any of that simulation's cycles, with a preference for taking up a co-reactant and for ordinary by-products.", "net": {"reaction": "Ni(PF3)4(g) + Si2H6(g) → NiSi2(s) + 4 PF3(g) + 3 H2(g)", "electronic energy, and free energy at 200, 300 and 400 °C with each gas at 1 bar, in eV": {"rev-vdW-DF2": [0.36, -3.2, -3.86, -4.52], "r²SCAN+rVV10": [1.09, -2.47, -3.13, -3.79], "optB88-vdW": [0.65, -2.91, -3.58, -4.23], "RPBE": [0.38, -3.18, -3.84, -4.5]}, "agreement": "The functionals agree on the sign at 300 °C, where they differ by up to 0.73 eV, or 20% of its mean size.", "by_other_methods": {"about": "Enthalpy at 298 K, partly from measurement. The gases and the solid's free atoms are in each method, in Gaussians, with rev-vdW-DF2's vibrations. The atoms condense by their elements' measured enthalpies of sublimation (CRC Handbook, 2000), and a compound forms from its elements in rev-vdW-DF2. It has no spin–orbit coupling, whose lowering of a heavy atom would put deposition further downhill. No rate or simulation uses it. Against the tabulated enthalpies of 12 reductions of gaseous halides and oxides by H₂, the mean absolute error was 0.46 eV (20% of the mean size) in ωB97M-V, 0.55 (23%) in ωB97M(2) and 0.35 (15%) in CCSD(T). So ωB97M-V missed our pass mark (0.5 eV and 15%). On the 26 reactions by which the slabs' methods were checked, the mean absolute error was 0.72 eV (21% of the mean size) in ωB97M-V, 0.85 (25%) in ωB97M(2) and 0.32 (9.4%) in CCSD(T). On the 3 that burn ligands, the mean absolute error was 1.68 eV (2.7% of the mean size) in ωB97M-V, 1.68 (2.7%) in ωB97M(2) and 0.32 (2.1%) in CCSD(T) (on the 1 that gave a value). No scored case had Rh or Ir. The double hybrid ωB97M(2) can break down on Ni and Co complexes: it gives 4.0 eV for Ni(CO)4 → Ni + 4 CO, over twice CCSD(T)'s 1.9. No scored case had Co.", "enthalpy_at_25_°C_eV": {"CCSD(T)": 0.09, "ωB97M-V": -0.53, "ωB97M(2)": 2.12}}}, "doses": [{"dose": "Ni(PF3)4", "sum": "Ni(PF3)4(g) + 2 Si* → NiSi2(s) + 4 PF3(g)", "steps": [{"step": "Ni(PF3)4(g) → Ni(PF3)4*", "rev-vdW-DF2": [-0.49, 0.0, 3.6, 3.5, 3.0], "r²SCAN+rVV10": [-0.58, 0.0, 3.6, 3.6, 3.5], "optB88-vdW": [-0.68, 0.0, 3.6, 3.6, 3.5], "RPBE": [0.24, 0.24, -3.7, -3.0, -2.4]}, {"step": "Ni(PF3)4* → Ni(PF3)3* + PF3*", "note": "Its top isn't a converged saddle, but is held where a learned potential's was.", "rev-vdW-DF2": [-0.12, 1.3, -0.7, 1.7, 3.4], "r²SCAN+rVV10": [0.0, 1.5, -2.8, 0.0, 1.9], "optB88-vdW": [-0.1, 1.22, 0.2, 2.5, 4.0], "RPBE": [0.61, 1.7, -4.9, -1.8, 0.4], "log10_prefactor": 13.2}, {"step": "Ni(PF3)3* → Ni(PF3)2* + PF3*", "rev-vdW-DF2": [-0.01, 0.12, 11.3, 11.5, 11.7], "r²SCAN+rVV10": [0.16, 0.16, 11.2, 11.4, 11.6], "optB88-vdW": [-0.01, 0.11, 11.4, 11.6, 11.8], "RPBE": [-0.19, 0.19, 10.6, 10.9, 11.1], "bonds_at_the_saddle": "Ni–P 2.72 Å", "log10_prefactor": 12.6}, {"step": "Ni(PF3)2* → Ni(PF3)* + PF3*", "rev-vdW-DF2": [-0.03, 0.96, 2.5, 4.3, 5.5], "r²SCAN+rVV10": [0.11, 0.94, 2.7, 4.4, 5.6], "optB88-vdW": [0.02, 1.04, 1.6, 3.6, 4.9], "RPBE": [-0.13, 1.06, 1.5, 3.4, 4.8], "bonds_at_the_saddle": "Ni–P 2.41 Å", "log10_prefactor": 12.7}, {"step": "Ni(PF3)* → Ni* + PF3*", "rev-vdW-DF2": [1.06, 1.18, 1.4, 3.5, 5.1], "r²SCAN+rVV10": [1.3, 1.42, -1.2, 1.4, 3.3], "optB88-vdW": [1.0, 1.12, 2.0, 4.1, 5.5], "RPBE": [1.09, 1.09, 2.6, 4.7, 6.1], "bonds_at_the_saddle": "Ni–P 3.63 Å", "log10_prefactor": 13.9}, {"step": "PF3* → PF3(g)", "times": "4", "rev-vdW-DF2": [0.3, 0.3, 12.9, 13.1, 13.1], "r²SCAN+rVV10": [0.34, 0.34, 12.5, 12.9, 13.1], "optB88-vdW": [0.36, 0.36, 12.3, 12.7, 13.0], "RPBE": [-0.14, 0.0, 13.0, 13.1, 13.1], "log10_prefactor": 15.8}, {"step": "Ni* → Ni(s)", "reaction_energy_eV": {"rev-vdW-DF2": 0.28, "r²SCAN+rVV10": 0.28, "optB88-vdW": 0.23, "RPBE": 0.4}}, {"step": "1/2 Ni(s) + Si* → 1/2 NiSi2(s)", "times": "2", "reaction_energy_eV": {"rev-vdW-DF2": -0.59, "r²SCAN+rVV10": -0.73, "optB88-vdW": -0.47, "RPBE": -0.49}}]}, {"dose": "Si2H6", "sum": "Si2H6(g) → 3 H2(g) + 2 Si*", "steps": [{"step": "Si2H6(g) → Si2H6*", "rev-vdW-DF2": [-0.36, 0.0, 5.0, 5.0, 4.9], "r²SCAN+rVV10": [-0.35, 0.0, 5.0, 5.0, 4.9], "optB88-vdW": [-0.44, 0.0, 5.0, 5.0, 4.9], "RPBE": [0.2, 0.2, 0.2, 0.8, 1.3]}, {"step": "Si2H6* → SiH3SiH2* + H*", "rev-vdW-DF2": [-0.76, 0.55, 7.0, 7.9, 8.5], "r²SCAN+rVV10": [-0.98, 0.57, 6.8, 7.7, 8.4], "optB88-vdW": [-0.74, 0.6, 6.5, 7.5, 8.1], "RPBE": [-0.68, 0.67, 5.7, 6.8, 7.6], "bonds_at_the_saddle": "Si–H 1.73 Å", "log10_prefactor": 12.7}, {"step": "SiH3SiH2* → SiH2* + SiH3*", "rev-vdW-DF2": [-0.25, 0.66, 5.1, 6.3, 7.1], "r²SCAN+rVV10": [-0.34, 0.72, 4.4, 5.7, 6.6], "optB88-vdW": [-0.17, 0.77, 3.9, 5.3, 6.3], "RPBE": [-0.1, 0.81, 3.5, 4.9, 6.0], "bonds_at_the_saddle": "Si–Si 2.53 Å", "log10_prefactor": 12.1}, {"step": "SiH3* → SiH2* + H*", "rev-vdW-DF2": [0.04, 0.74, 4.7, 6.0, 6.9], "r²SCAN+rVV10": [-0.04, 0.82, 3.8, 5.2, 6.3], "optB88-vdW": [0.12, 0.84, 3.6, 5.1, 6.1], "RPBE": [0.11, 0.83, 3.7, 5.1, 6.2], "bonds_at_the_saddle": "Si–H 1.59 Å", "log10_prefactor": 12.5}, {"step": "SiH2* → SiH* + H*", "times": "2", "rev-vdW-DF2": [-0.1, 0.39, 9.5, 10.1, 10.5], "r²SCAN+rVV10": [-0.14, 0.42, 9.1, 9.8, 10.3], "optB88-vdW": [-0.12, 0.42, 9.2, 9.9, 10.3], "RPBE": [-0.13, 0.37, 9.7, 10.3, 10.7], "bonds_at_the_saddle": "Si–H 1.98 Å", "log10_prefactor": 13.5}, {"step": "SiH* → Si* + H*", "times": "2", "note": "Its lowest proposed path only rose, with no saddle, so the barrier is a lower bound for that path.", "rev-vdW-DF2": [-0.28, 0.14, 11.8, 12.0, 12.2], "r²SCAN+rVV10": [-0.3, 0.19, 11.3, 11.6, 11.8], "optB88-vdW": [-0.32, 0.14, 11.8, 12.0, 12.2], "RPBE": [-0.33, 0.14, 11.8, 12.0, 12.1], "log10_prefactor": 13.2}, {"step": "2 H* → H2*", "times": "3", "rev-vdW-DF2": [0.52, 1.32, 0.0, 2.3, 3.9], "r²SCAN+rVV10": [0.79, 1.58, -2.8, 0.0, 1.9], "optB88-vdW": [0.54, 1.36, -0.5, 1.9, 3.5], "RPBE": [0.45, 1.36, -0.5, 1.9, 3.5], "bonds_at_the_saddle": "H–H 1.08 Å", "log10_prefactor": 13.9}, {"step": "H2* → H2(g)", "times": "3", "rev-vdW-DF2": [0.05, 0.05, 11.3, 11.2, 11.1], "r²SCAN+rVV10": [0.04, 0.04, 11.4, 11.3, 11.2], "optB88-vdW": [0.06, 0.06, 11.1, 11.1, 11.0], "RPBE": [-0.02, 0.0, 12.0, 11.8, 11.6], "log10_prefactor": 11.6}]}]}, "competing_reactions": {"fastest_steps_of_each_reactant_and_ligand": {"Ni(PF3)4*": [{"step": "Ni(PF3)4* → Ni(PF3)4(g)", "rev-vdW-DF2": [0.49, 0.49, 12.5, 13.1, 13.1], "r²SCAN+rVV10": [0.58, 0.58, 11.6, 12.4, 13.0], "optB88-vdW": [0.68, 0.68, 10.4, 11.5, 12.2], "RPBE": [-0.24, 0.0, 13.0, 13.1, 13.1], "log10_prefactor": 17.4}, {"step": "Ni(PF3)4* → Ni(PF3)3* + PF3*", "values": "as above"}], "Si2H6*": [{"step": "Si2H6* → Si2H6(g)", "rev-vdW-DF2": [0.36, 0.36, 11.8, 12.3, 12.6], "r²SCAN+rVV10": [0.35, 0.35, 11.9, 12.4, 12.7], "optB88-vdW": [0.44, 0.44, 11.0, 11.6, 12.0], "RPBE": [-0.2, 0.0, 13.0, 13.1, 13.1], "log10_prefactor": 15.5}, {"step": "Si2H6* → SiH3SiH2* + H*", "values": "as above"}, {"step": "Si2H6* → 2 SiH3*", "rev-vdW-DF2": [-1.05, 0.83, 3.4, 4.8, 5.9], "r²SCAN+rVV10": [-1.28, 0.86, 3.0, 4.6, 5.6], "optB88-vdW": [-1.03, 0.92, 2.3, 4.0, 5.2], "RPBE": [-0.9, 1.07, 0.8, 2.7, 4.1], "bonds_at_the_saddle": "Si–Si 2.61 Å", "log10_prefactor": 12.1}], "PF3*": [{"step": "PF3* → PF3(g)", "values": "as above"}, {"step": "PF3* → PF2* + F*", "rev-vdW-DF2": [-0.93, 0.73, 4.8, 6.1, 7.1], "r²SCAN+rVV10": [-1.08, 0.81, 3.9, 5.4, 6.5], "optB88-vdW": [-0.98, 0.77, 4.4, 5.8, 6.8], "RPBE": [-0.94, 0.86, 3.4, 4.9, 6.1], "bonds_at_the_saddle": "P–F 1.94 Å", "log10_prefactor": 12.5}]}, "the_precursor_alone": {"about": "One dose and purge of the precursor on the clean face at 400 °C, in rev-vdW-DF2's simulation.", "gases_given_off_less_taken_up_per_nm2": {}, "left_on_each_nm2": {"Si*": 1.6}}, "by_thermodynamics": {"about": "Each reactant's most favourable overall reaction by itself or with the film, whatever its rate, among the calculated solids and this network's gases, by rev-vdW-DF2's free energy at 300 °C.", "Ni(PF3)4": {"reaction": "8 NiSi2(s) + Ni(PF3)4(g) → 9 NiSi(s) + 4 SiP(s) + 3 SiF4(g)", "electronic energy, and free energy at 200, 300 and 400 °C with each gas at 1 bar, in eV": {"rev-vdW-DF2": [-10.32, -11.58, -11.81, -12.04], "r²SCAN+rVV10": [-9.83, -11.09, -11.32, -11.55], "optB88-vdW": [-11.24, -12.51, -12.74, -12.97], "RPBE": [-9.81, -11.08, -11.31, -11.54]}, "agreement": "The functionals agree on the sign at 300 °C, where they differ by up to 1.43 eV, or 12% of its mean size."}, "Si2H6": {"reaction": "Si2H6(g) → 2 Si(s) + 3 H2(g)", "electronic energy, and free energy at 200, 300 and 400 °C with each gas at 1 bar, in eV": {"rev-vdW-DF2": [-0.58, -1.56, -1.74, -1.92], "r²SCAN+rVV10": [-0.48, -1.46, -1.64, -1.82], "optB88-vdW": [-0.52, -1.49, -1.67, -1.86], "RPBE": [-0.12, -1.1, -1.28, -1.46]}, "agreement": "The functionals agree on the sign at 300 °C, where they differ by up to 0.46 eV, or 29% of its mean size."}}, "decomposition_in_the_gas": {"method": "Single points in Gaussian bases in our DFT code, on PBE0-D3(BJ) structures, for the single steps that a search with the learned potential OrbMol-v2 found likeliest. Saddles have transition-state theory's rates, and bonds that break without one a ceiling, from rejoining at every collision. The rates are for 10 Pa of the vapour in 100 Pa of N2, and are forward ones alone, so less is lost where the products rejoin. Surfaces, chains and routes of several steps aren't counted, and can be far faster. Against 5 measured rates of silanes' and aluminium alkyls' eliminations at high pressure, the rates were off by a mean factor of 18.1 in ωB97M-V, 19.8 in PBE0-D3(BJ) and 86.0 in r²SCAN-D4. As free-energy barriers, in ωB97M-V, 8 differences between them of over 0.2 eV (0.68 on average) were 29% off, and 100% had the right sign. So ωB97M-V missed our pass mark (tenfold, with differences under 50% off and 85% right in sign). No transition metal's rate was checked, nor the slowing at low pressure. These rates aren't in the simulation.", "Ni(PF3)4": {"fastest_at_400_°C": "Ni(PF3)4 → Ni(PF3)3 + PF3", "log10 of a ceiling on the calculated channels' forward rate per second at 200, 300 and 400 °C": {"ωB97M-V": [4.4, 6.3, 6.7], "PBE0-D3(BJ)": [3.4, 6.0, 6.6], "r²SCAN-D4": [0.8, 4.1, 6.1], "ωB97M(2)": [-0.8, 2.8, 5.3], "CCSD(T)": [2.4, 5.4, 6.5]}}, "Si2H6": {"fastest_at_400_°C": "Si2H6 → SiH4 + SiH2", "doubts": ["Some of these results are doubtful; see the notes after them."], "log10 of the calculated channels' forward rate per second at 200, 300 and 400 °C": {"ωB97M-V": [-7.6, -3.8, -1.2], "PBE0-D3(BJ)": [-9.8, -5.4, -2.5], "r²SCAN-D4": [-9.9, -5.5, -2.6], "ωB97M(2)": [-8.0, -4.1, -1.5], "CCSD(T)": [-8.0, -4.1, -1.5]}, "notes_on_the_results": {"doubts": ["This molecule is one of the check's. At 327 °C and high pressure, ωB97M-V's rate for single molecules is 25 times too fast."]}}}}, "simulated_growth": {"about": "Simulated every 25 °C. Growth is the metal's atoms a nm² in the last cycle, and counts from 0.15. It's unlimited, as in chemical vapour deposition, if it's over 30 or if a dose of the precursor by itself still deposits over a quarter as much after 200 to 1,900 s of it, on the shared steps, which lack any traps or routes that this cycle's add. That deposit may then still be changing, by tenfold or more. What one reactant deposits otherwise is named at about that share, and etching is a net loss of the metal. Such rates assume an endless supply of gas. Self-limited growth needn't be saturated, since the cycle may clear the residues that stop a reactant by itself. A window is where growth is self-limited, the metal's share of the deposit is within 9 at.% of the film's, the precursor doesn't go on depositing with its residues, and no foreign solid is named. One is named only if it's favoured at the end of every dose (in unlimited growth, of the precursor's), among the elements and the incomplete set of compounds, nearly all binary, that were calculated. The face also has to hold over one atom a nm² of each of its foreign elements, even if only in whole ligands, so a solid may be favoured within a window too. Of several, the one that gains most for each of its atoms is named, though another may be more stable. All four functionals put every checked deposition from a halide, a carbonyl or RuO4 too far uphill, by about half of its enthalpy's mean size, so a lack of growth, or etching, may be false even where they agree.", "rev-vdW-DF2": {"outcomes": {"50 to 650 °C": "no growth of NiSi2"}, "°C": [100, 150, 200, 250, 300, 350, 400], "Ni in a cycle": [0, 0, 0, 0, 0, 0, 0], "Si in a cycle": [0, 0, 0, 0, 0, 0, 0], "Ni from the precursor alone": [0, 0, 0, 0, 0, 0, 0], "at_400_°C_where_the_cycles_give_no_growth": {"left_on_each_nm2": {"Si*": 16}, "most_limiting_step": "Ni(PF3)4* → Ni(PF3)3* + PF3*, in the dose and purge of Ni(PF3)4. Its barrier on the bare face is 1.30 eV. Made ten times faster both ways, it raises the growth a few cycles later from 5.6e-06 to 5.6e-05, the most of 11 tried that pile up no residue. Over the last 20 of 200 more cycles the mean growth is 5.6e-05 with that haste, and 5.6e-06 without."}}, "r²SCAN+rVV10": {"outcomes": {"50 to 650 °C": "no growth of NiSi2"}, "°C": [100, 150, 200, 250, 300, 350, 400], "Ni in a cycle": [0, 0, 0, 0, 0, 0, 0], "Si in a cycle": [0, 0, 0, 0, 0, 0, 0], "Ni from the precursor alone": [0, 0, 0, 0, 0, 0, 0], "at_400_°C_where_the_cycles_give_no_growth": {"left_on_each_nm2": {"Si*": 16}, "most_limiting_step": "Ni(PF3)4* → Ni(PF3)3* + PF3*, in the dose and purge of Ni(PF3)4. Its barrier on the bare face is 1.50 eV. Made ten times faster both ways, it raises the growth a few cycles later from 8.2e-07 to 8.2e-06, the most of 10 tried that pile up no residue. Over the last 20 of 200 more cycles the mean growth is 8.2e-06 with that haste, and 8.2e-07 without."}}, "optB88-vdW": {"outcomes": {"50 to 650 °C": "no growth of NiSi2"}, "°C": [100, 150, 200, 250, 300, 350, 400], "Ni in a cycle": [0, 0, 0, 0, 0, 0, 0], "Si in a cycle": [0, 0, 0, 0, 0, 0, 0], "Ni from the precursor alone": [0, 0, 0, 0, 0, 0, 0], "at_400_°C_where_the_cycles_give_no_growth": {"left_on_each_nm2": {"Si*": 16}, "most_limiting_step": "Ni(PF3)4* → Ni(PF3)3* + PF3*, in the dose and purge of Ni(PF3)4. Its barrier on the bare face is 1.22 eV. Made ten times faster both ways, it raises the growth a few cycles later from 0.00069 to 0.0069, the most of 10 tried that pile up no residue. Over the last 20 of 200 more cycles the mean growth is 0.0069 with that haste, and 0.00069 without."}}, "RPBE": {"outcomes": {"50 to 650 °C": "no growth of NiSi2"}, "°C": [100, 150, 200, 250, 300, 350, 400], "Ni in a cycle": [0, 0, 0, 0, 0, 0, 0], "Si in a cycle": [0, 0, 0, 0, 0, 0, 0], "Ni from the precursor alone": [0, 0, 0, 0, 0, 0, 0], "still_changing_in_the_last_cycle": "500 °C", "at_400_°C_where_the_cycles_give_no_growth": {"left_on_each_nm2": {"Si*": 1.5}, "most_limiting_step": "None was confirmed. Making Si2H6* → SiH3SiH2* + H* ten times faster both ways raises the growth a few cycles later from 1.7e-06 to 2.3e-05, the most of 6 tried that pile up no residue, but that gain fades. Over the last 20 of 200 more cycles the mean growth is 3.5e-07 with that haste, and 3.3e-06 without. No other step was followed so long."}}, "rev-vdW-DF2, if every adsorbate crowds every other": {"50 to 650 °C": "no growth of NiSi2"}}, "one_simulated_cycle": {"about": "Cycle 100 of rev-vdW-DF2's simulation at 400 °C, on each nm². Only the largest amounts are given.", "doses": [{"dose": "Ni(PF3)4", "gases_given_off_less_taken_up": {}, "left_after_its_purge": {"Si*": 16}, "change_in_solids": {}}, {"dose": "Si2H6", "gases_given_off_less_taken_up": {}, "left_after_its_purge": {"Si*": 16}, "change_in_solids": {}}]}, "simulated_window_up_to_400_°C": {"rev-vdW-DF2": "none", "r²SCAN+rVV10": "none", "optB88-vdW": "none", "RPBE": "none", "agreement": "No functional has one.", "rev-vdW-DF2, if every adsorbate crowds every other": "none"}}